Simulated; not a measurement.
{"reaction": "[Ce(H₃SiO₄)(H₂O)₇]³⁺ + H₃SiO₄⁻ ⇌ [Ce(H₃SiO₄)₂(H₂O)₆]²⁺ + H₂O", "what": "Binding of H₃SiO₄⁻, to give Ce(IV) with 2 × silicate, at a net charge of +2", "ligand": {"name": "silicate", "as_a_neutral_molecule": "H₄SiO₄", "SMILES_without_its_movable_protons,_and_with_its_donors_numbered": "[O-:1][Si]([O-:2])([O-:3])[O-:4]"}, "about": "An equilibrium in water at 25 °C and infinite dilution, of the sort that decides what wet etches, cleans and polishes dissolve and keep in solution. A complex here has one central atom, and is given in its lowest form found, with whatever number of bound waters that has. Ions and ligands are crossed to fill series, so many of these species would really precipitate, polymerise or react further, or form too slowly to be seen, and none of that is considered.", "series": ["Binding of H₃SiO₄⁻, to give M(IV) with 2 × silicate, at a net charge of +2", "Binding of L, with a charge of −1, to give Ce(IV) with 2 × L, at a net charge of +2", "Binding of H₃SiO₄⁻, to give Ce(IV) with n × silicate, at a net charge of +4 − n"], "method": {"solvent": "There are two models of the water, both inside a continuum. The fuller one gives each solute 12 explicit outer waters, beyond any that are bound to its centre. The other has no outer waters. The continuum has no hydrogen bonds, and hydrates small or highly charged ions too weakly, so without outer waters a reaction that neutralises charge is often too favourable by many powers of ten.", "structures": "The learned potential OrbMol-v2, with a cheap continuum and corrections from DFT, searched the number of bound waters, the donors, the protons' places, the shape and the conformation. The lowest forms were then relaxed in B3LYP-D4 by PySCF, in C-PCM water with SMD's radii, with def2-SVP on H to F, def2-TZVP on heavier atoms (less the main groups' f functions), and diffuse functions on N, chalcogens and halogens. They were ranked by their free energy in ωB97M-V, the main method, less 8 kJ/mol for each bound water, which is our estimate of its gain from outer waters. The lowest was given outer waters, as were any close second and any likely form with one or two more bound waters, which may last only among outer ones. The lowest of those was then taken, by that method and the potential's vibrations, or by DFT's own where those were in doubt. It's used in every method. The model with no outer waters uses the form from which that cluster was begun, which needn't be its own lowest. Except under its clusters, a species is described below as it is with no outer waters.", "outer_waters": "The learned potential searched about 250 arrangements of the outer waters on that form, and B3LYP-D4 relaxed the whole of the likeliest cluster in which the solute keeps its protons and ligands. Its vibrations are from one-sided differences of DFT's forces, less the potential's estimate of their anharmonic error. A solute X has the chemical potential of X(H₂O)₁₂, less that of (H₂O)₁₂ at a twelfth of the liquid's concentration. One minimum so stands for the liquid's many arrangements. Bound waters may come off as it relaxes, which leaves more than 12 outer ones, and those further ones are subtracted at water's own chemical potential. The solute's conformation isn't searched again among the waters, so it may keep an inner hydrogen bond that they would really open. A free ligand, or an ion with only water's ligands, usually has the mean of two or three independent searches. Any CCSD(T) value with outer waters is ωB97M-V's, plus what CCSD(T) changes in the reaction without them, in which each proton is for this counted as H₃O⁺ less H₂O. There is none if a species has another form among the waters.", "free_energies": "All methods share the terms for nuclear motion: a rigid rotor with B3LYP-D4's unscaled harmonic vibrations, from differences of its forces, with Grimme's free-rotor entropy for modes under about 100 cm⁻¹. Small imaginary wavenumbers, which waters' nearly free turns often give, count as real. The terms include the spin's multiplicity and the symmetry number, which for a complex and its clusters is that of its donors on the nearest ideal polyhedron, halved if it's chiral and its ligand isn't. A linear complex has the whole molecule's, if that is larger. Other forms, conformers and orbital degeneracy aren't counted. Solutes are at 1 mol/L, and water is the pure liquid.", "stand_ins": "So it searched again, with a closed-shell element standing in for the centre, for the forms and outer waters of [Ce(H₃SiO₄)(H₂O)₇]³⁺, and for the forms and outer waters of [Ce(H₃SiO₄)₂(H₂O)₆]²⁺. DFT relaxed both results with the real element, and the second was taken if it was clearly lower or a new form.", "energies": "Final energies are single points by PySCF, in the def2-TZVPD basis with density fitting, in SMD's continuum of water at 25 °C, with SMD18's radii for Br and I and at least 2 Å for each metal. Elements past Kr have def2's scalar-relativistic core potentials, and there is no other relativity, no spin–orbit coupling and no counterpoise correction. The second continuum is C-PCM, with 1.2 times the van der Waals radii (1.32 Å for H, and at least 2.4 Å for metals) and no surface tensions. The values in a vacuum are on the same structures. There most ions with two or more negative charges don't bind their last electrons, which only the basis holds in. Ce has def2-TZVP, with no diffuse functions.", "water": "With outer waters, a water molecule's chemical potential is the step from (H₂O)₁₂ to (H₂O)₁₃, by the means of about 16 searches of each. Without them, it's that of one molecule in the continuum, at 55.34 mol/L.", "properties": "Charges, spins and Wiberg's bond orders are of ωB97M-V's orbitals in SMD, in intrinsic atomic orbitals that are built on the free atoms' Hartree–Fock orbitals. The frontier levels are that calculation's too, where the lowest empty one is often a diffuse state, and the dipole is about the centre of mass.", "tests": "Of 464 species that were searched again with twice the starts, 13 came out over 14 kJ/mol lower with outer waters, which is 2.5 powers of ten in a constant, and 13 as much higher. The largest fall was 25 kJ/mol. Of 925 searches of outer waters on ions that had several, 1 ended over 25 kJ/mol above their middle one, or the lower of two. Such a stray is left out, but wouldn't be noticed in a complex with a ligand, which nearly always has only one. In 189 reactions with no outer waters, ωB97M-V/def2-QZVPPD was 2.9 kJ/mol from the main method on average (4.2% of their free energies' mean size). In 189 reactions with no outer waters, ωB97M-V by Psi4 was 0.9 kJ/mol from the main method on average (1.3% of their free energies' mean size).", "runs": "The runs below include those on rival forms, whose warnings needn't apply to the forms that are used."}, "results": [{"model": "with 12 outer waters", "equation": "[Ce(H₃SiO₄)(H₂O)₇]³⁺ + H₃SiO₄⁻ ⇌ [Ce(H₃SiO₄)₂(H₂O)₆]²⁺ + H₂O", "known_error": "Against 553 binding constants that were measured, or follow from measured constants, ωB97M-V's values with 12 outer waters were 2.5 powers of ten off on average (50% of their mean size), with a mean error of +1.8. The other methods' average misses were: PBE0-D3(BJ) 3.3, r²SCAN-D4 2.9, CCSD(T) 2.5 (on 131). Between like-charged cases that differ only in the ion or the ligand, the 2741 changes were off by 67% of their measured mean size, and 92% of the 1754 of a power of ten or more had the right sign. Within one oxidation state, the 2708 changes were off by 67% of their measured mean size, and 92% of the 1736 of a power of ten or more had the right sign. The check of ωB97M-V, whose marks were 2 powers of ten, 50% and 85%, was missed. For the 270 with a ligand that we class, like this one, as binding by one donor, the mean error was +0.3, with a standard deviation of 1.9. For the 51 with this case's charges, the mean error was +0.3, with a standard deviation of 2.1. For the 5 with this ligand, the mean error was −0.6, with a standard deviation of 1.7. Too few have this ion to give an error for those.", "scatter": "Independent searches of one solute's outer waters scatter by about 6 kJ/mol, which here is a standard deviation of about 1.5 in the value.", "log₁₀ K of binding": {"ωB97M-V": 9.2, "PBE0-D3(BJ)": 9.8, "r²SCAN-D4": 8.3}, "agreement": "The 3 methods agree in sign, and span 1.5, or 16% of ωB97M-V's value. They share the structures and the model of the water, whose errors aren't in that spread."}, {"model": "with no outer waters", "equation": "[Ce(H₃SiO₄)(H₂O)₇]³⁺ + H₃SiO₄⁻ ⇌ [Ce(H₃SiO₄)₂(H₂O)₆]²⁺ + H₂O", "known_error": "Against 553 binding constants that were measured, or follow from measured constants, ωB97M-V's values with no outer waters were 9.3 powers of ten off on average (185% of their mean size), with a mean error of +9.3. The other methods' average misses were: PBE0-D3(BJ) 10.0, r²SCAN-D4 10.1, LC-ωPBE-D3(BJ) 10.4, CCSD(T) 9.1 (on 188). Between like-charged cases that differ only in the ion or the ligand, the 2741 changes were off by 121% of their measured mean size, and 93% of the 1754 of a power of ten or more had the right sign. Within one oxidation state, the 2708 changes were off by 120% of their measured mean size, and 93% of the 1736 of a power of ten or more had the right sign. The check of ωB97M-V, whose marks were 2 powers of ten, 50% and 85%, was missed. For the 270 with a ligand that we class, like this one, as binding by one donor, the mean error was +6.9, with a standard deviation of 5.1. For the 51 with this case's charges, the mean error was +10.5, with a standard deviation of 5.4. For the 5 with this ligand, the mean error was +8.7, with a standard deviation of 4.0. Too few have this ion to give an error for those.", "log₁₀ K of binding": {"ωB97M-V": 20.0, "PBE0-D3(BJ)": 21.2, "r²SCAN-D4": 21.0, "LC-ωPBE-D3(BJ)": 20.8}, "agreement": "The 4 methods agree in sign, and span 1.2, or 6% of ωB97M-V's value. They share the structures and the model of the water, whose errors aren't in that spread.", "in_another_continuum": {"ωB97M-V in C-PCM": 31.3}}], "free_energy's_parts_kJ_per_mol": {"ωB97M-V energy in a vacuum": -1216.1, "ωB97M-V SMD solvation": 1077.7, "B3LYP-D4 nuclear motion, with spin and symmetry": 24.3, "total with no outer waters": -114.1, "ωB97M-V change to the model with outer waters": 61.4, "total with 12 outer waters": -52.7}, "species": [{"species": "[Ce(H₃SiO₄)(H₂O)₇]³⁺", "spin": "singlet", "coordination_number": 8, "shape": "square antiprismatic", "bonds_to_the_centre": [{"donor": "O of H₃SiO₄", "B3LYP-D4_lengths_Å": [2.079], "ωB97M-V_bond_orders": [1.24]}, {"donor": "H₂O", "B3LYP-D4_lengths_Å": [2.449, 2.462, 2.472, 2.475, 2.477, 2.479, 2.487], "ωB97M-V_bond_orders": [0.44, 0.42, 0.42, 0.41, 0.4, 0.4, 0.41]}], "ωB97M-V_charges_e": {"Ce": 1.53, "H₃SiO₄": -0.13, "H₂O, on average": 0.23}, "the_ligands'_movable_protons_are_on": {"O": 3}, "most_positive_proton": {"on": "O", "ωB97M-V_charge_e": 0.442, "B3LYP-D4_bond_length_Å": 0.972}, "ωB97M-V_levels_eV": {"highest filled": -11.948, "lowest empty": -2.755}, "ωB97M-V_dipole_D": 15.42, "ωB97M-V_SMD_solvation_energy_kJ_per_mol": -1829.8, "B3LYP-D4_zero_point_energy_kJ_per_mol": 570.4, "symmetry_number": 1, "searched": {"relaxations by the learned potential": 880, "constitutions ranked by DFT": 71, "forms that DFT began to relax": 21}, "other_forms": [{"form": "[Ce(H₃SiO₄)(H₂O)₈]³⁺", "spin": "singlet", "shape": "tricapped trigonal prismatic", "donors": {"O of H₃SiO₄": 1, "H₂O": 8}, "the_ligands'_movable_protons_are_on": {"O": 3}, "free_energy_above_it_with_no_outer_waters_kJ_per_mol": {"ωB97M-V": 6.5, "PBE0-D3(BJ)": 13.0, "r²SCAN-D4": 4.5, "LC-ωPBE-D3(BJ)": 14.2}}, {"form": "[Ce(H₃SiO₄)(H₂O)₆]³⁺", "spin": "singlet", "shape": "capped octahedral", "donors": {"O of H₃SiO₄": 1, "H₂O": 6}, "the_ligands'_movable_protons_are_on": {"O": 3}, "free_energy_above_it_with_no_outer_waters_kJ_per_mol": {"ωB97M-V": 13.8, "PBE0-D3(BJ)": 9.0, "r²SCAN-D4": 16.9, "LC-ωPBE-D3(BJ)": 7.9}}], "forms_compared_with_outer_waters": {"about": "Each is from its own search, and as DFT left it. Their free energies are by ωB97M-V and the learned potential's vibrations, and are unsure by about 10 kJ/mol. ", "forms": [{"form": "[Ce(H₃SiO₄)(H₂O)₇]³⁺", "spin": "singlet", "shape": "dodecahedral", "donors": {"O of H₃SiO₄": 1, "H₂O": 7}, "the_ligands'_movable_protons_are_on": {"O": 3}, "free_energy_kJ_per_mol": 0}, {"form": "[Ce(H₃SiO₄)(H₂O)₈]³⁺", "spin": "singlet", "shape": "tricapped trigonal prismatic", "donors": {"O of H₃SiO₄": 1, "H₂O": 8}, "the_ligands'_movable_protons_are_on": {"O": 3}, "free_energy_kJ_per_mol": 13}]}, "its_clusters_with_outer_waters": [{"hydrogen_bonds_given_to_the_outer_waters": 13, "hydrogen_bonds_taken_from_them": 3, "ωB97M-V_charge_on_them_e": 0.8, "B3LYP-D4_bonds_to_the_centre_Å": {"O of H₃SiO₄": [2.096], "H₂O": [2.375, 2.46, 2.47, 2.473, 2.482, 2.493, 2.532]}, "ωB97M-V_chemical_potential_less_that_with_no_outer_waters_kJ_per_mol": -29.5}]}, {"species": "H₃SiO₄⁻", "spin": "singlet", "the_ligands'_movable_protons_are_on": {"O": 3}, "most_positive_proton": {"on": "O", "ωB97M-V_charge_e": 0.409, "B3LYP-D4_bond_length_Å": 0.968}, "ωB97M-V_most_negative_donor's_charge_e": -1.24, "ωB97M-V_levels_eV": {"highest filled": -9.673, "lowest empty": 0.75}, "ωB97M-V_dipole_D": 2.56, "ωB97M-V_SMD_solvation_energy_kJ_per_mol": -328.1, "B3LYP-D4_zero_point_energy_kJ_per_mol": 118.1, "symmetry_number": 3, "searched": {"relaxations by the learned potential": 176, "constitutions ranked by DFT": 1, "forms that DFT began to relax": 5}, "its_clusters_with_outer_waters": [{"hydrogen_bonds_given_to_the_outer_waters": 3, "hydrogen_bonds_taken_from_them": 6, "ωB97M-V_charge_on_them_e": -0.26, "ωB97M-V_chemical_potential_less_that_with_no_outer_waters_kJ_per_mol": -28.3}, {"hydrogen_bonds_given_to_the_outer_waters": 3, "hydrogen_bonds_taken_from_them": 6, "ωB97M-V_charge_on_them_e": -0.26, "ωB97M-V_chemical_potential_less_that_with_no_outer_waters_kJ_per_mol": -24.0}, {"hydrogen_bonds_given_to_the_outer_waters": 3, "hydrogen_bonds_taken_from_them": 6, "ωB97M-V_charge_on_them_e": -0.25, "ωB97M-V_chemical_potential_less_that_with_no_outer_waters_kJ_per_mol": -29.5}]}, {"species": "[Ce(H₃SiO₄)₂(H₂O)₆]²⁺", "spin": "singlet", "coordination_number": 8, "shape": "dodecahedral", "bonds_to_the_centre": [{"donor": "O of H₃SiO₄", "B3LYP-D4_lengths_Å": [2.113, 2.119], "ωB97M-V_bond_orders": [1.11, 1.1]}, {"donor": "H₂O", "B3LYP-D4_lengths_Å": [2.512, 2.519, 2.533, 2.537, 2.545, 2.585], "ωB97M-V_bond_orders": [0.36, 0.37, 0.35, 0.35, 0.34, 0.31]}], "ωB97M-V_charges_e": {"Ce": 1.41, "H₃SiO₄, on average": -0.31, "H₂O, on average": 0.2}, "the_ligands'_movable_protons_are_on": {"O": 6}, "most_positive_proton": {"on": "O", "ωB97M-V_charge_e": 0.435, "B3LYP-D4_bond_length_Å": 0.971}, "ωB97M-V_levels_eV": {"highest filled": -11.295, "lowest empty": -1.989}, "ωB97M-V_dipole_D": 30.29, "ωB97M-V_SMD_solvation_energy_kJ_per_mol": -1049.4, "B3LYP-D4_zero_point_energy_kJ_per_mol": 630.8, "symmetry_number": 1.0, "searched": {"relaxations by the learned potential": 616, "constitutions ranked by DFT": 64, "forms that DFT began to relax": 18}, "other_forms": [{"form": "[Ce(H₃SiO₄)₂(H₂O)₅]²⁺", "spin": "singlet", "shape": "dodecahedral", "donors": {"O of H₃SiO₄": 2, "OH of H₃SiO₄": 1, "H₂O": 5}, "the_ligands'_movable_protons_are_on": {"O, bound to the centre": 1, "O": 5}, "free_energy_above_it_with_no_outer_waters_kJ_per_mol": {"ωB97M-V": 9.7, "PBE0-D3(BJ)": 9.7, "r²SCAN-D4": 11.7, "LC-ωPBE-D3(BJ)": 4.9}}, {"form": "[Ce(H₃SiO₄)₂(H₂O)₅]²⁺", "spin": "singlet", "shape": "capped octahedral", "donors": {"O of H₃SiO₄": 2, "H₂O": 5}, "the_ligands'_movable_protons_are_on": {"O": 6}, "free_energy_above_it_with_no_outer_waters_kJ_per_mol": {"ωB97M-V": 19.6, "PBE0-D3(BJ)": 15.7, "r²SCAN-D4": 22.5, "LC-ωPBE-D3(BJ)": 15.4}}], "B3LYP-D4_harmonic_wavenumbers_cm⁻¹": "32 47 48 57 64 73 80 91 94 96 104 112 118 121 126 132 142 142 149 152 163 179 186 195 196 205 215 218 225 229 244 247 256 261 269 279 316 319 326 328 331 338 341 343 358 374 377 387 399 413 447 453 455 459 465 467 489 524 619 656 757 792 801 804 810 850 858 894 900 921 928 938 958 1042 1068 1555 1559 1560 1561 1563 1574 3418 3435 3522 3738 3742 3744 3747 3750 3791 3801 3807 3808 3812 3820 3824 3825 3828 3831", "B3LYP-D4_atoms_Å": "Ce 0.000 0.000 0.000; O -0.349 2.041 -0.450; Si -0.436 3.554 0.131; O -1.740 3.753 1.124; O 0.886 3.849 1.046; O -0.616 4.672 -1.048; O -0.928 0.167 1.891; Si -1.165 0.794 3.367; O -2.070 2.145 3.344; O 0.380 1.067 3.899; O -1.976 -0.197 4.385; O 1.692 1.218 1.528; O 1.752 -1.647 0.726; O -0.067 -1.070 -2.280; O -2.420 0.140 -0.733; O 2.124 0.595 -1.269; O -1.065 -2.294 0.202; H -1.960 2.765 2.585; H -2.825 -0.716 -0.948; H -0.008 4.663 -1.803; H 2.618 0.947 1.431; H 2.499 -0.113 -1.818; H 0.324 -0.535 -2.990; H 2.675 -1.351 0.659; H -1.550 -1.022 4.664; H -0.643 -3.003 -0.309; H 1.380 3.035 1.292; H -2.621 3.812 0.722; H 0.538 1.573 4.710; H 1.720 -2.522 0.307; H -0.951 -1.322 -2.594; H 2.019 1.358 -1.861; H -2.566 0.704 -1.509; H -1.112 -2.620 1.116; H 1.459 1.133 2.484", "its_clusters_with_outer_waters": [{"hydrogen_bonds_given_to_the_outer_waters": 11, "hydrogen_bonds_taken_from_them": 5, "ωB97M-V_charge_on_them_e": 0.58, "B3LYP-D4_bonds_to_the_centre_Å": {"O of H₃SiO₄": [2.103, 2.159], "H₂O": [2.488, 2.515, 2.516, 2.554, 2.599, 2.606]}, "ωB97M-V_chemical_potential_less_that_with_no_outer_waters_kJ_per_mol": -4.5}], "the_first_cluster's_B3LYP-D4_atoms_Å": "Ce 0.000 0.000 0.000; O 0.085 2.075 -0.590; Si 0.362 3.560 0.028; O -0.778 3.927 1.162; O 1.819 3.573 0.781; O 0.312 4.722 -1.110; O -0.741 0.548 1.891; Si -0.586 1.064 3.430; O -0.857 2.662 3.541; O 0.956 0.746 3.915; O -1.674 0.350 4.429; O 2.024 0.874 1.377; O 1.379 -1.936 0.827; O -0.415 -1.351 -2.080; O -2.352 0.668 -0.741; O 1.998 0.178 -1.472; O -1.524 -2.020 0.623; H -0.797 3.188 2.701; H -3.050 -0.031 -0.668; H 0.502 4.511 -2.062; H 2.828 0.344 1.179; H 2.575 -0.612 -1.666; H 0.036 -0.982 -2.855; H 2.331 -1.702 0.948; H -1.620 -0.608 4.562; H -1.295 -2.756 0.032; H 2.097 2.679 1.085; H -1.715 3.696 0.904; H 1.118 -0.133 4.362; H 1.357 -2.631 0.110; H -1.345 -1.587 -2.377; H 1.837 0.630 -2.314; H -2.311 0.934 -1.678; H -1.243 -2.322 1.520; H 1.846 0.764 2.341; O -3.196 3.026 0.499; H -3.684 3.537 -0.165; H -2.956 2.182 0.050; O 1.263 -3.490 -1.331; H 0.930 -4.419 -1.369; H 0.575 -2.916 -1.728; O 3.542 -1.972 -1.725; H 2.867 -2.686 -1.695; H 4.120 -2.136 -2.509; O 0.577 4.138 -3.725; H 1.450 3.827 -4.009; H 0.010 3.332 -3.706; O -1.045 1.946 -3.137; H -0.585 1.979 -2.267; H -0.711 1.143 -3.565; O 5.234 -2.296 -3.858; H 5.810 -3.074 -3.792; H 4.801 -2.385 -4.722; O 3.946 -1.027 0.797; H 4.674 -1.387 1.325; H 4.042 -1.390 -0.116; O 1.152 -1.659 5.052; H 2.045 -2.030 5.116; H 0.701 -2.179 4.344; O -2.867 -1.974 -2.863; H -2.947 -2.901 -3.137; H -3.422 -1.892 -2.054; O -3.989 -1.446 -0.406; H -4.838 -1.458 0.059; H -3.311 -1.805 0.208; O -0.140 -2.813 2.908; H -0.149 -3.781 2.964; H 0.550 -2.594 2.235; O 0.446 -6.105 -1.406; H -0.127 -6.360 -0.665; H -0.061 -6.342 -2.198"}], "run_times": ["a search by a learned potential (OrbMol-v2, with a cheap continuum), with single points by B3LYP-D4 in C-PCM water in PySCF (36 atoms): 1,112 s on 16 vCPUs (AMD EPYC).", "relaxation of the likeliest forms by B3LYP-D4 in C-PCM water, in PySCF, 6 runs (33 to 38 atoms): 273 to 5,567 s each on 16 vCPUs (AMD EPYC, Intel Xeon).", "a search by a learned potential (OrbMol-v2, with a cheap continuum), with single points and forces by B3LYP-D4 in C-PCM water in PySCF, 3 runs (36 to 38 atoms): 931 to 2,577 s each on 16 vCPUs (Intel Xeon).", "a search by a learned potential (OrbMol-v2, with a cheap continuum and a closed-shell stand-in for the centre), with single points and forces by B3LYP-D4 in C-PCM water in PySCF, 2 runs (33 to 38 atoms): 1,455 to 3,645 s each on 16 vCPUs (AMD EPYC).", "a search by a learned potential (OrbMol-v2, with a cheap continuum), with single points by B3LYP-D4 in C-PCM water in PySCF, 2 runs (3 to 8 atoms): 18 to 67 s each on 8 vCPUs (AMD EPYC).", "relaxation of the likeliest forms by B3LYP-D4 in C-PCM water, in PySCF, 2 runs (3 to 8 atoms): 17 to 177 s each on 4 vCPUs (AMD EPYC).", "vibrations by B3LYP-D4 in C-PCM water, in PySCF, 2 runs (3 to 8 atoms): 5 to 91 s each on 4 vCPUs (AMD EPYC).", "def2-TZVPD single points in PySCF, in four functionals in SMD water, and in ωB97M-V also in C-PCM and a vacuum, 4 runs (3 to 8 atoms): 11 to 192 s each on 4 vCPUs (AMD EPYC).", "def2-TZVPD single points in PySCF, in four functionals in SMD water, and in ωB97M-V also in C-PCM and a vacuum, 6 runs (27 to 33 atoms): 1,252 to 2,031 s each on 8 vCPUs (AMD EPYC).", "def2-TZVPD single points in PySCF, in four functionals in SMD water, and in ωB97M-V also in C-PCM and a vacuum, 8 runs (32 to 38 atoms): 1,078 to 2,358 s each on 16 vCPUs (AMD EPYC, Intel Xeon).", "vibrations by B3LYP-D4 in C-PCM water, in PySCF, 6 runs (30 to 35 atoms): 1,354 to 2,714 s each on 32 vCPUs (AMD EPYC, Intel Xeon).", "vibrations by B3LYP-D4 in C-PCM water, in PySCF (27 atoms): 1,760 s on 16 vCPUs (Intel Xeon).", "a search of outer waters by a learned potential (OrbMol-v2, with a cheap continuum), 7 runs (44 to 74 atoms): 609 to 2,074 s each on 32 vCPUs (AMD EPYC).", "relaxation with outer waters by B3LYP-D4 in C-PCM water, in PySCF, 8 runs (66 to 74 atoms): 1,968 to 8,010 s each on 32 vCPUs (AMD EPYC, Intel Xeon).", "a search of outer waters by a learned potential (OrbMol-v2, with a cheap continuum), with a closed-shell stand-in for the centre, 4 runs (66 to 74 atoms): 2,534 to 3,164 s each on 32 vCPUs (AMD EPYC).", "def2-TZVPD single points in PySCF, in three functionals in SMD water, 3 runs (69 to 74 atoms): 1,671 to 2,104 s each on 60 vCPUs (AMD EPYC, Intel Xeon).", "def2-TZVPD single points in PySCF, in three functionals in SMD water (66 atoms): 2,662 s on 32 vCPUs (Intel Xeon).", "vibrations with outer waters by B3LYP-D4 in C-PCM water, in PySCF, 15 runs (44 to 71 atoms): 1,371 to 8,125 s each on 32 vCPUs (AMD EPYC, Intel Xeon).", "relaxation with outer waters by B3LYP-D4 in C-PCM water, in PySCF, 3 runs (44 atoms): 348 to 768 s each on 16 vCPUs (AMD EPYC, Intel Xeon).", "def2-TZVPD single points in PySCF, in three functionals in SMD water, 3 runs (44 atoms): 546 to 598 s each on 16 vCPUs (AMD EPYC, Intel Xeon).", "a search for forms with more bound waters by a learned potential (OrbMol-v2, with a cheap continuum), with single points by B3LYP-D4 in C-PCM water in PySCF (38 atoms): 187 s on 16 vCPUs (AMD EPYC)."]}